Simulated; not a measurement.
{"reaction": "GaH2(OiPr) → GaH(OiPr) + H", "what": "Loss of H from dihydrido(isopropoxo)gallium as a radical, in the gas", "ligands": {"OiPr": "isopropoxo"}, "about": "Each species is calculated as one uncharged molecule in vacuum, in its lowest form found, whatever its form in a real solid, liquid or vapour. Molecules are chosen to fill series, and some have never been made.", "series": ["Loss of H from MH2(OiPr) as a radical, in the gas", "Loss of X from Ga(OiPr)X2 as a radical, in the gas", "Loss of H from GaH2Z as a radical, in the gas"], "method": {"program": "The DFT code, in Gaussian basis sets, with all electrons and scalar relativity (X2C).", "structures": "Shapes, conformers and spins were searched with the learned potential OrbMol-v2. The lowest few of each spin were then relaxed in PBE0-D3(BJ), which also gave the harmonic vibrations. That used x2c-TZVPPall on C and H, and the energies' basis on other atoms.", "energies": "Single points on those structures, each with a search for lower electronic states, in x2c-TZVPPall (quadruple zeta from K on) with added diffuse functions, and with no counterpoise correction. Open shells are unrestricted, and so is a singlet where that lowers it. Each species has the spin that is lowest in ωB97M-V, which is the main method. ωB97M(2) is a double hybrid.", "CCSD(T)": "On restricted Hartree–Fock orbitals, in x2c-TZVPPall, plus MP2's change on going to x2c-QZVPPall with added diffuse functions. Hf to Hg instead have cc-pwCVTZ-PP and cc-pwCVQZ-PP, with core potentials. The valence is correlated, with any shells just under it, and the rest is frozen. It isn't extrapolated to a complete basis.", "thermal_terms": "An ideal gas at 1 bar, of rigid rotors with PBE0-D3(BJ)'s unscaled harmonic vibrations. The entropy of modes under about 100 cm⁻¹ is damped by Grimme's formula. Only one conformer counts, so entropies and free energies of floppy molecules are rough. All the methods share these terms, and the spin–orbit shift.", "charges_and_bond_orders": "Intrinsic charges and spin populations come from the DFT code's own form of intrinsic atomic orbitals, and bond orders are Wiberg–Mayer indices in similar orbitals.", "spin_orbit_coupling": "Only degenerate radicals' first-order lowering is counted, from their PBE0 orbitals, or for a free atom from the DFT code's built-in PBE atom."}, "check_against_measurements": "This reaction counts as unchecked, as the check had too few cases like it. On 36 measured main-group bond enthalpies (nearly all to H, halogens or alkyls, and none of them to Ga or In), ωB97M-V is off by a mean of 10 kJ/mol (3.1%), and passes the marks that were set beforehand.", "check_of_the_search": "Of 139 random reactions that were searched again, with 2.5 times the effort and other random starts, 0 of 263 species and 2 of 32 saddles came out over 4 kJ/mol lower. The largest fall in a barrier was 41 kJ/mol (13%). The reaction enthalpies moved by a mean of 0.1 kJ/mol (0.04%). That leaves out 1 whose repeat hadn't ended.", "products_less_reactants": {"enthalpy_at_298_K_kJ_per_mol": {"ωB97M-V": 332.6, "PBE0-D3(BJ)": 317.9, "r²SCAN-D4": 320.0, "ωB97M(2)": 335.5, "CCSD(T)": 339.1}, "agreement": "The 5 values agree on its sign. They span 21 kJ/mol, or 6% of ωB97M-V's.", "its_parts_kJ_per_mol": {"ωB97M-V electronic energy": 349.1, "spin–orbit shift": 0.0, "PBE0-D3(BJ) zero-point energy": -21.9, "heating to 298 K": 5.4}, "PBE0-D3(BJ)_entropy_at_298_K_J_per_mol_K": 115, "ωB97M-V_Gibbs_energy_at_1_bar_kJ_per_mol": {"298 K": 298, "500 K": 275, "700 K": 250}, "D3(BJ)_dispersion's_part_of_PBE0's_value_kJ_per_mol": -0.5}, "the_broken_bond_in_PBE0-D3(BJ)": {"ligand": "H", "distances_Å": {"Ga–H": 1.55}, "bond_order": 0.91, "relaxed_force_constant_N_per_m": 230, "ligand's_intrinsic_charge_e": -0.17, "ligand's_Bader_charge_e": -0.38, "electronic_energy_to_part_the_unrelaxed_fragments_kJ_per_mol": 336, "their_relaxation_afterwards_kJ_per_mol": {"the rest": -3, "the ligand": 0}}, "ceilings_on_the_rate": {"method": "A rough ceiling, as no path was searched: the equilibrium constant, times the rate at which the two products would rejoin if every collision of hard spheres 5 Å across did so, and at most kT/h. A barrier to rejoining, a change of spin or the need to line up makes the real rate lower, perhaps by powers of ten. It's the forward rate alone, in the high-pressure limit, so a small molecule at a reactor's pressure can be far slower, and a surface far faster. The rates aren't checked against measurements, and an error of 10 kJ/mol changes one 8-fold at 300 °C. The methods share their entropies, whose error can be tenfold too, and isn't in the spread.", "200 °C": {"log10_of_the_rate_per_s": {"ωB97M-V": -20.1, "PBE0-D3(BJ)": -18.5, "r²SCAN-D4": -18.7, "ωB97M(2)": -20.4, "CCSD(T)": -20.8}, "spread_across_methods_in_powers_of_ten": 2.3, "in_ωB97M-V": {"set_by": "the products' parting", "ΔH_kJ_per_mol": 334, "log10_of_the_prefactor_of_exp(−ΔH/RT)_per_s": 16.8}}, "300 °C": {"log10_of_the_rate_per_s": {"ωB97M-V": -13.7, "PBE0-D3(BJ)": -12.3, "r²SCAN-D4": -12.5, "ωB97M(2)": -13.9, "CCSD(T)": -14.3}, "spread_across_methods_in_powers_of_ten": 1.9, "in_ωB97M-V": {"set_by": "the products' parting", "ΔH_kJ_per_mol": 335, "log10_of_the_prefactor_of_exp(−ΔH/RT)_per_s": 16.9}}, "400 °C": {"log10_of_the_rate_per_s": {"ωB97M-V": -9.2, "PBE0-D3(BJ)": -8.0, "r²SCAN-D4": -8.2, "ωB97M(2)": -9.4, "CCSD(T)": -9.7}, "spread_across_methods_in_powers_of_ten": 1.6, "in_ωB97M-V": {"set_by": "the products' parting", "ΔH_kJ_per_mol": 336, "log10_of_the_prefactor_of_exp(−ΔH/RT)_per_s": 16.9}}}, "species": [{"species": "GaH2(OiPr)", "name": "dihydrido(isopropoxo)gallium", "formula": "C3H9GaO", "spin": "singlet", "starts_relaxed": {"by the learned potential": 32, "by DFT, until clearly higher": 2}, "in_PBE0-D3(BJ)": {"bonds_to_the_centre": [{"ligand": "H", "count": 1, "distances_Å": {"Ga–H": 1.55}, "bond_order": 0.91, "relaxed_force_constant_N_per_m": 230, "ligand's_intrinsic_charge_e": -0.17}, {"ligand": "H", "count": 1, "distances_Å": {"Ga–H": 1.54}, "bond_order": 0.94, "relaxed_force_constant_N_per_m": 241, "ligand's_intrinsic_charge_e": -0.15}, {"ligand": "OiPr", "count": 1, "distances_Å": {"Ga–O": 1.774}, "bond_order": 0.91, "relaxed_force_constant_N_per_m": 377, "ligand's_intrinsic_charge_e": -0.42}], "angles_degrees": {"H–Ga–H": [131], "H–Ga–O": [114, 116]}, "centre's_charge_e": {"intrinsic": 0.74, "Bader": 1.38}, "dipole_moment_D": 1.06, "highest_filled_level_eV": -7.82, "orbital_gap_eV": 6.59, "zero_point_energy_kJ_per_mol": 292.8, "entropy_at_298_K_J_per_mol_K": 358, "strongest_harmonic_infrared_bands_[cm⁻¹,km/mol]": [[720, 138], [1163, 120], [1994, 114], [2040, 146], [3128, 103]], "atoms_Å": "Ga 0.000 0.000 0.000; H -0.885 -0.221 1.253; H -0.134 -0.554 -1.430; C 1.674 3.183 1.292; C 1.711 1.677 1.466; C 3.071 1.196 1.932; O 1.402 1.062 0.231; H 1.916 3.691 2.228; H 0.684 3.509 0.969; H 2.398 3.488 0.533; H 0.964 1.396 2.225; H 3.830 1.450 1.189; H 3.346 1.658 2.882; H 3.072 0.112 2.062"}}, {"species": "GaH(OiPr)", "name": "hydrido(isopropoxo)gallium", "formula": "C3H8GaO", "spin": "doublet", "⟨S²⟩_in_ωB97M-V": 0.754, "starts_relaxed": {"by the learned potential": 32, "by DFT, until clearly higher": 3}, "in_PBE0-D3(BJ)": {"bonds_to_the_centre": [{"ligand": "H", "count": 1, "distances_Å": {"Ga–H": 1.59}, "bond_order": 0.93, "relaxed_force_constant_N_per_m": 180, "ligand's_intrinsic_charge_e": -0.13}, {"ligand": "OiPr", "count": 1, "distances_Å": {"Ga–O": 1.791}, "bond_order": 0.97, "relaxed_force_constant_N_per_m": 323, "ligand's_intrinsic_charge_e": -0.38}], "angles_degrees": {"H–Ga–O": [111]}, "centre's_charge_e": {"intrinsic": 0.5, "Bader": 0.95}, "centre's_intrinsic_spin_population": 0.71, "dipole_moment_D": 1.27, "highest_filled_level_eV": -5.7, "orbital_gap_eV": 3.12, "zero_point_energy_kJ_per_mol": 270.9, "entropy_at_298_K_J_per_mol_K": 359, "strongest_harmonic_infrared_bands_[cm⁻¹,km/mol]": [[583, 74], [1012, 64], [1196, 100], [1755, 216], [3113, 70]], "atoms_Å": "Ga 0.000 0.000 0.000; H 0.566 -0.191 1.473; C -0.112 -1.449 -3.074; C 1.035 -0.559 -2.632; C 0.893 0.854 -3.166; O 1.173 -0.564 -1.230; H 0.007 -2.454 -2.667; H -0.159 -1.520 -4.163; H -1.064 -1.041 -2.720; H 1.970 -0.983 -3.022; H 1.720 1.476 -2.823; H -0.044 1.298 -2.813; H 0.881 0.864 -4.258"}}, {"species": "H", "name": "hydrogen atom", "formula": "H", "smiles": "[H]", "spin": "doublet", "⟨S²⟩_in_ωB97M-V": 0.75}], "run_times": ["search over shapes, conformers and spins, with the learned potential OrbMol-v2, 2 runs (13 to 14 atoms): 36 to 88 s each on 4 vCPUs (AMD EPYC, Intel Xeon).", "PBE0-D3(BJ) relaxations and vibrations, in the DFT code, 3 runs (1 to 14 atoms): 4 to 350 s each on 4 vCPUs (AMD EPYC, Intel Xeon).", "single points in four functionals, with PBE0's charges and bond orders, in the DFT code, 3 runs (1 to 14 atoms): 7 to 116 s each on 4 vCPUs (AMD EPYC, Intel Xeon).", "CCSD(T) in a triple-zeta basis, and MP2 in a quadruple-zeta one, in the DFT code, 2 runs (13 to 14 atoms): 70 to 246 s each on 16 vCPUs (AMD EPYC).", "CCSD(T) in a triple-zeta basis, and MP2 in a quadruple-zeta one, in the DFT code (1 atoms): 2 s on 4 vCPUs (AMD EPYC).", "PBE0-D3(BJ) single points of the two unrelaxed fragments, in the DFT code (13 atoms): 8 s on 4 vCPUs (AMD EPYC)."]}